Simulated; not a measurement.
{"formula": "V2Ni13", "space_group": "P-1", "property": "electric field gradients and quadrupole couplings", "method": {"name": "r²SCAN", "program": "our DFT code", "known_error": "In our tests on 74 crystals, none a known magnet or with a U, 83 quadrupole couplings lay typically 10% from the measured ones, but small ones can be far off, and in four salts with nearly degenerate d orbitals Fe's Mössbauer splittings were mostly 1.6 to 3 times too large."}, "notes": ["The gradients are for atoms at rest. Vzz is the tensor's principal value of largest size. A coupling is the size of eQVzz/h, for the isotope's tabulated quadrupole moment Q (Stone, IAEA, INDC(NDS)-0833, 2021). A site's number counts its element's sites in the structure's order.", "The gradients are those of the magnetic state, whose order, uneven filling of the orbitals or slight distortion can give a site a gradient or an asymmetry that the structure's symmetry forbids. Where it makes a site's atoms differ, the largest is given. An NQR line leaves out the hyperfine field of that order, which would split it.", "The remaining notes are on the crystal's structure and ground state.", "r²SCAN can give a metal moments that are too large, or that the real one lacks, and can choose the wrong order."], "caution": "Some of these results are doubtful; see the notes after them.", "structure": {"cell": {"a": 4.293, "b": 6.047, "c": 6.53, "alpha": 72.31, "beta": 83.32, "gamma": 89.53}, "sites": [["V", "2i", 0.1997, 0.4052, 0.8011], ["Ni", "1a", 0, 0, 0], ["Ni", "2i", 0.067, 0.1331, 0.6046], ["Ni", "2i", 0.1319, 0.2673, 0.2029], ["Ni", "2i", 0.2675, 0.5338, 0.3982], ["Ni", "2i", 0.3327, 0.67, 0.9949], ["Ni", "2i", 0.3978, 0.7996, 0.5978], ["Ni", "2i", 0.4706, 0.9319, 0.2012]], "relaxed_in": "r²SCAN", "starting_structure": "a calculated one from the Alexandria database"}, "values": {"sites": {"V": {"Vzz_1e21_V_per_m2": 1.32, "asymmetry": 0.12, "Vzz_axis": "at 42° to its shortest bond (to Ni)", "isotope": "51V", "quadrupole_coupling_size_MHz": 1.66, "highest_NQR_line_MHz": 0.354}, "Ni1": {"Vzz_1e21_V_per_m2": 2.31, "asymmetry": 0.95, "isotope": "61Ni", "quadrupole_coupling_size_MHz": 9.04, "highest_NQR_line_MHz": 5.16}, "Ni2": {"Vzz_1e21_V_per_m2": -1.19, "asymmetry": 0.72, "isotope": "61Ni", "quadrupole_coupling_size_MHz": 4.66, "highest_NQR_line_MHz": 2.53}, "Ni3": {"Vzz_1e21_V_per_m2": -1.61, "asymmetry": 0.65, "isotope": "61Ni", "quadrupole_coupling_size_MHz": 6.33, "highest_NQR_line_MHz": 3.38}, "Ni4": {"Vzz_1e21_V_per_m2": -1.29, "asymmetry": 0.26, "isotope": "61Ni", "quadrupole_coupling_size_MHz": 5.06, "highest_NQR_line_MHz": 2.56}, "Ni5": {"Vzz_1e21_V_per_m2": -1.34, "asymmetry": 0.35, "isotope": "61Ni", "quadrupole_coupling_size_MHz": 5.25, "highest_NQR_line_MHz": 2.68}, "Ni6": {"Vzz_1e21_V_per_m2": -1.44, "asymmetry": 0.22, "isotope": "61Ni", "quadrupole_coupling_size_MHz": 5.64, "highest_NQR_line_MHz": 2.84}, "Ni7": {"Vzz_1e21_V_per_m2": -1.5, "asymmetry": 0.67, "isotope": "61Ni", "quadrupole_coupling_size_MHz": 5.87, "highest_NQR_line_MHz": 3.15}}}, "ground_state": {"method": "r²SCAN", "program": "our DFT code", "energy_above_hull_meV_per_atom": 26, "magnetic_order": "ferromagnetic"}, "notes_on_the_results": {"notes": ["By Löwdin's projections, V's d orbitals hold 3.97 electrons, and dxy + dx²−y² − (dxz + dyz)/2 − dz² is +0.08, with z along the axis of Vzz. These counts move charge from anions to cations, so they compare only between sites with like neighbours, and to about 0.03 electron. A positive imbalance makes Vzz more positive, but uneven p orbitals, which aren't counted, often outweigh it.", "The gradient at Ni1, Ni2, Ni3, Ni4, Ni5, Ni6 and Ni7 is less sure than the known error says. In our repeats of gradients over 0.3 × 10²¹ V/m² that passed our other checks, our DFT code's and VASP's sizes differed by over a quarter at 17 of 48 sites of Ni and 12 of 44 of Ir, against 4% of all others.", "At Ni1, Ni2, Ni3, Ni4, Ni5, Ni6 and Ni7, a coarser mesh of k-points may change the gradient by up to a quarter, or by 0.04 × 10²¹ V/m² where it is small.", "Where the asymmetry is near 1, Vzz's sign and axis say little."]}, "run_times": {"this_property": ["Our DFT code, r²SCAN single point with electric field gradients, 2 runs (15 atoms, spin-polarised): 3.1 min (576 k-points) and 7.2 min (1,280 k-points) on 16 vCPUs (AMD EPYC).", "Our DFT code, r²SCAN single point (15 atoms, 576 k-points, spin-polarised): 4.1 min on 16 vCPUs (AMD EPYC).", "Together these used 3.8 vCPU-hours."]}}